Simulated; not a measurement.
{"formula": "ZnSnP2O7", "space_group": "P-1", "property": "refractive index and optical absorption", "method": {"name": "r²SCAN by independent particles, moved to HSE06's gap, without excitons, local fields, phonons or spin–orbit coupling", "program": "dft", "known_error": "In our tests on 54 crystals with direct gaps over 1.2 eV, it missed the refractive index measured below the gap by 3% on average, while Abbe numbers were about a quarter too high, and absorption near the edge was often only half the measured."}, "notes": ["Local fields, which are strong in a molecule or a molecular ion, would lower the index most along its bonds, and can halve the birefringence.", "Coordinates of k are in the reciprocal axes of the conventional cell.", "The remaining notes are on the crystal's structure and ground state.", "The gap in r²SCAN is typically 20 to 30% too narrow, by our tests."], "caution": "The crystal's structure or ground state is in some doubt; see the notes after the results.", "structure": {"cell": {"a": 6.36, "b": 7.093, "c": 7.469, "alpha": 86.88, "beta": 73.12, "gamma": 77.52}, "sites": [["Zn", "2i", 0.0649, 0.2923, 0.4325], ["Sn", "2i", 0.2096, 0.82, 0.9048], ["P", "2i", 0.2242, 0.3762, 0.7829], ["P", "2i", 0.3332, 0.8852, 0.3193], ["O", "2i", 0.0906, 0.2965, 0.9604], ["O", "2i", 0.0845, 0.4422, 0.6424], ["O", "2i", 0.1859, 0.8332, 0.5058], ["O", "2i", 0.3036, 0.7869, 0.1558], ["O", "2i", 0.317, 0.1031, 0.2965], ["O", "2i", 0.3423, 0.5307, 0.8125], ["O", "2i", 0.4123, 0.1993, 0.6741]], "relaxed_in": "r²SCAN", "starting_structure": "a calculated one from the Alexandria database"}, "values": {"refractive_index_at_long_wavelengths": 1.74, "electronic_permittivity": 3.03, "refractive_index_at_589_nm": 1.78, "refractive_index_at_589_nm_by_polarisation": {"at 43° from c": 1.72, "at 24° from a": 1.76, "at 55° from b": 1.84}, "birefringence_at_long_wavelengths": 0.094, "birefringence_at_589_nm": 0.118, "abbe_number": 29, "onset_of_direct_absorption_at_1_per_μm_eV": 4.56, "onset_above_band_gap_eV": 0.09, "onset_of_direct_absorption_at_10_per_μm_eV": 4.69, "direct_absorption_at_589_nm_per_μm": 0, "efficiency_of_an_ideal_solar_cell_0.5_μm_thick_by_direct_absorption_percent": 0.0}, "ground_state": {"method": "r²SCAN", "program": "dft", "energy_above_hull_meV_per_atom": 52, "magnetic_order": "none"}, "notes_on_the_results": {"notes": ["Every transition is moved up by 0.71 eV, which makes the least direct gap 4.56 eV, as in HSE06. The band gap in HSE06 is 4.47 eV, and without phonons nothing is absorbed between the two.", "The transition across r²SCAN's least direct gap, at a point near k = (0.31, 0.1, 0.4), is weak: its Kane energy 2|p|²/m is 0.92 eV, as a mean over polarisations. The first transition at that point whose mean Kane energy is 1 eV or more lies 1.47 eV higher.", "Some polarisation reaches 1 per μm at 4.56 eV, and at 5.28 eV all of them do, a spread of 0.71 eV. The first polarisation lies at 50° from a and the last at 47° from b, 80° apart.", "Up to 12 eV, the mean ε₂, smoothed by 0.1 eV, has peaks of 2.6 at 5.0 eV and 2.6 at 7.7 eV.", "The onsets share the error of HSE06's gap. In our tests on crystals other than halides to which it gave 4 to 6 eV, HSE06 missed 14 measured band gaps by 0.4 eV on average, nearly always too narrow, and 28 edges of absorption by as much, either way.", "The remaining notes are on the crystal's structure and ground state.", "Another structure of this formula, one from the Materials Project in space group P2_1/c, lies 20 meV per atom below the crystal."]}, "run_times": {"this_property": ["HSE06 single point with band energies (22 atoms, 18 k-points, bands at 8 k-points): 24 s on 16 vCPUs (AMD EPYC).", "r²SCAN single point with independent-particle optics (22 atoms, 60 k-points, 145 bands, k·p interpolation between the k-points): 27 s on 16 vCPUs (AMD EPYC).", "r²SCAN single point with independent-particle optics (22 atoms, 60 k-points, 1 k-point for the optics, 39 empty bands): 21 s on 16 vCPUs (AMD EPYC).", "Together these used 19 vCPU-minutes."]}}